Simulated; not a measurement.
{"series": "A molecule breaks one of a surface atom's bonds (the etchant: HF; the surface: Si₀.₅Ge₀.₅(100), with OH on each dimer's Si and H on its Ge, on alternate sides of the row; the site: 6; the bond: to *GeH (a dimer bond); the atom's end groups: (OH); the atom's bonds to the solid: 3)", "what_changes": "the proton's relay", "about": "These values are gathered from the members' own records, and the series may have further members that aren't given here. A pair of members is compared in the methods that have both. The methods disagree on it if two put it in opposite orders, each by more than any stated margin, and it's otherwise too close to tell if one is within that margin. Signs are counted likewise. A percentage is null where the mean size is within the margin. Agreement between methods doesn't show that they're right.", "quantities": [{"quantity": "the barrier from the lowest earlier minimum on the surface to the saddle, in eV", "methods_and_checks": [{"for": ["HF"], "about": "Plane-wave PAW DFT on slabs in VASP 6.6.1, with no zero-point terms. A learned potential proposed the structures, r²SCAN+rVV10 converged them, and any other method is a single point on those. Where 17 saddles from the same search were set against experiments, mostly for small molecules on silicon and metals, r²SCAN+rVV10's energy from the gas was off by 0.38 eV on average (70% of their mean size), and too low in 16. Against seven measured activation energies of eliminations from silanes, halodisilanes and germanes in the gas, r²SCAN+rVV10 with zero-point terms was off by 0.18 eV on average (8%), and missed our mark on the changes between like reactions (0.28 eV off, or about 100% of their mean size). On those molecules ωB97M-V (7%) and CCSD(T) (5%) met our marks. The highest step of one atom's removal didn't predict the measured activation energies of eight whole etches of Si and SiO₂, and missed our mark. Three of those, all by halogens or their atoms, had a stage for which no path to a stable product was found, and the other five were off by 0.8 eV on average (about 80%). These checks, and any counts of repeated searches, are from calculations in our DFT code, another code. The quickest 26 of 28 steps that were searched afresh in both codes had the same sort of outcome, though in one a search found only a part of the path. Their r²SCAN+rVV10 barriers and other energies differed by a mean 0.018 eV (under 2%), and by at most 0.05 eV but for two reaction energies (0.13 and 0.28 eV), whose searches probably found different products. The other 2 weren't compared. RPBE has no dispersion term, so can put a state that dispersion binds, as it does a large adsorbed molecule, far too high. The methods' agreement is therefore also counted without it."}, {"for": ["H₂O"], "about": "Plane-wave PAW DFT on slabs in VASP 6.6.1, with no zero-point terms. A learned potential proposed the structures, r²SCAN+rVV10 converged them, and any other method is a single point on those. Where 17 saddles from the same search were set against experiments, mostly for small molecules on silicon and metals, r²SCAN+rVV10's energy from the gas was off by 0.38 eV on average (70% of their mean size), and too low in 16. Against seven measured activation energies of eliminations from silanes, halodisilanes and germanes in the gas, r²SCAN+rVV10 with zero-point terms was off by 0.18 eV on average (8%), and missed our mark on the changes between like reactions (0.28 eV off, or about 100% of their mean size). On those molecules ωB97M-V (7%) and CCSD(T) (5%) met our marks. The highest step of one atom's removal didn't predict the measured activation energies of eight whole etches of Si and SiO₂, and missed our mark. Three of those, all by halogens or their atoms, had a stage for which no path to a stable product was found, and the other five were off by 0.8 eV on average (about 80%). These checks, and any counts of repeated searches, are from calculations in our DFT code, another code. The quickest 26 of 28 steps that were searched afresh in both codes had the same sort of outcome, though in one a search found only a part of the path. Their r²SCAN+rVV10 barriers and other energies differed by a mean 0.018 eV (under 2%), and by at most 0.05 eV but for two reaction energies (0.13 and 0.28 eV), whose searches probably found different products. The other 2 weren't compared. RPBE has no dispersion term, so can put a state that dispersion binds, as it does a large adsorbed molecule, far too high. The methods' agreement is therefore also counted without it. A value “on a cluster” is a hybrid's on the slab, corrected to the named method on a cluster that is cut from it, and so isn't independent of that hybrid's."}], "members": [{"member": "HF", "note": "Its own record lists a doubt.", "r²SCAN+rVV10": 1.55, "HSE06-D3(BJ)": 1.73, "rev-vdW-DF2": 1.47, "RPBE": 1.42}, {"member": "H₂O", "note": "Its own record lists a doubt.", "r²SCAN+rVV10": 0.83, "HSE06-D3(BJ)": 0.92, "rev-vdW-DF2": 0.77, "RPBE": 1.18, "ωB97M-V on a cluster": 0.89}], "agreement": {"margin": 0.03, "all methods but RPBE and ωB97M-V on a cluster": {"on_each_member's_sign": {"agree": 2, "disagree": 0}, "on_each_pair's_order": {"agree": 1, "disagree": 0}}, "all methods": {"on_each_member's_sign": {"agree": 2, "disagree": 0}, "on_each_pair's_order": {"agree": 1, "disagree": 0}}, "HSE06-D3(BJ) against r²SCAN+rVV10": {"on_each_member's_sign": {"agree": 2, "disagree": 0}, "on_each_pair's_order": {"agree": 1, "disagree": 0}, "mean_difference": 0.135, "mean_absolute_difference_as_percent_of_the_mean_size": 11.3, "mean_absolute_difference_in_changes_between_members_as_percent_of_their_mean_size": 12.5}, "rev-vdW-DF2 against r²SCAN+rVV10": {"on_each_member's_sign": {"agree": 2, "disagree": 0}, "on_each_pair's_order": {"agree": 1, "disagree": 0}, "mean_difference": -0.07, "mean_absolute_difference_as_percent_of_the_mean_size": 5.9, "mean_absolute_difference_in_changes_between_members_as_percent_of_their_mean_size": 2.8}, "RPBE against r²SCAN+rVV10": {"on_each_member's_sign": {"agree": 2, "disagree": 0}, "on_each_pair's_order": {"agree": 1, "disagree": 0}, "mean_difference": 0.11, "mean_absolute_difference_as_percent_of_the_mean_size": 20.2, "mean_absolute_difference_in_changes_between_members_as_percent_of_their_mean_size": 66.7}}}, {"quantity": "the largest rise on the whole way from the reactants to the products, any desorption included, in eV", "methods_and_checks": [{"for": ["HF"], "about": "Plane-wave PAW DFT on slabs in VASP 6.6.1, with no zero-point terms. A learned potential proposed the structures, r²SCAN+rVV10 converged them, and any other method is a single point on those. Where 17 saddles from the same search were set against experiments, mostly for small molecules on silicon and metals, r²SCAN+rVV10's energy from the gas was off by 0.38 eV on average (70% of their mean size), and too low in 16. Against seven measured activation energies of eliminations from silanes, halodisilanes and germanes in the gas, r²SCAN+rVV10 with zero-point terms was off by 0.18 eV on average (8%), and missed our mark on the changes between like reactions (0.28 eV off, or about 100% of their mean size). On those molecules ωB97M-V (7%) and CCSD(T) (5%) met our marks. The highest step of one atom's removal didn't predict the measured activation energies of eight whole etches of Si and SiO₂, and missed our mark. Three of those, all by halogens or their atoms, had a stage for which no path to a stable product was found, and the other five were off by 0.8 eV on average (about 80%). These checks, and any counts of repeated searches, are from calculations in our DFT code, another code. The quickest 26 of 28 steps that were searched afresh in both codes had the same sort of outcome, though in one a search found only a part of the path. Their r²SCAN+rVV10 barriers and other energies differed by a mean 0.018 eV (under 2%), and by at most 0.05 eV but for two reaction energies (0.13 and 0.28 eV), whose searches probably found different products. The other 2 weren't compared. RPBE has no dispersion term, so can put a state that dispersion binds, as it does a large adsorbed molecule, far too high. The methods' agreement is therefore also counted without it."}, {"for": ["H₂O"], "about": "Plane-wave PAW DFT on slabs in VASP 6.6.1, with no zero-point terms. A learned potential proposed the structures, r²SCAN+rVV10 converged them, and any other method is a single point on those. Where 17 saddles from the same search were set against experiments, mostly for small molecules on silicon and metals, r²SCAN+rVV10's energy from the gas was off by 0.38 eV on average (70% of their mean size), and too low in 16. Against seven measured activation energies of eliminations from silanes, halodisilanes and germanes in the gas, r²SCAN+rVV10 with zero-point terms was off by 0.18 eV on average (8%), and missed our mark on the changes between like reactions (0.28 eV off, or about 100% of their mean size). On those molecules ωB97M-V (7%) and CCSD(T) (5%) met our marks. The highest step of one atom's removal didn't predict the measured activation energies of eight whole etches of Si and SiO₂, and missed our mark. Three of those, all by halogens or their atoms, had a stage for which no path to a stable product was found, and the other five were off by 0.8 eV on average (about 80%). These checks, and any counts of repeated searches, are from calculations in our DFT code, another code. The quickest 26 of 28 steps that were searched afresh in both codes had the same sort of outcome, though in one a search found only a part of the path. Their r²SCAN+rVV10 barriers and other energies differed by a mean 0.018 eV (under 2%), and by at most 0.05 eV but for two reaction energies (0.13 and 0.28 eV), whose searches probably found different products. The other 2 weren't compared. RPBE has no dispersion term, so can put a state that dispersion binds, as it does a large adsorbed molecule, far too high. The methods' agreement is therefore also counted without it. A value “on a cluster” is a hybrid's on the slab, corrected to the named method on a cluster that is cut from it, and so isn't independent of that hybrid's."}], "members": [{"member": "HF", "note": "Its own record lists a doubt.", "r²SCAN+rVV10": 1.55, "HSE06-D3(BJ)": 1.73, "rev-vdW-DF2": 1.47, "RPBE": 1.42}, {"member": "H₂O", "note": "Its own record lists a doubt.", "r²SCAN+rVV10": 0.83, "HSE06-D3(BJ)": 0.92, "rev-vdW-DF2": 0.77, "RPBE": 1.18, "ωB97M-V on a cluster": 0.89}], "agreement": {"margin": 0.03, "all methods but RPBE and ωB97M-V on a cluster": {"on_each_member's_sign": {"agree": 2, "disagree": 0}, "on_each_pair's_order": {"agree": 1, "disagree": 0}}, "all methods": {"on_each_member's_sign": {"agree": 2, "disagree": 0}, "on_each_pair's_order": {"agree": 1, "disagree": 0}}, "HSE06-D3(BJ) against r²SCAN+rVV10": {"on_each_member's_sign": {"agree": 2, "disagree": 0}, "on_each_pair's_order": {"agree": 1, "disagree": 0}, "mean_difference": 0.135, "mean_absolute_difference_as_percent_of_the_mean_size": 11.3, "mean_absolute_difference_in_changes_between_members_as_percent_of_their_mean_size": 12.5}, "rev-vdW-DF2 against r²SCAN+rVV10": {"on_each_member's_sign": {"agree": 2, "disagree": 0}, "on_each_pair's_order": {"agree": 1, "disagree": 0}, "mean_difference": -0.07, "mean_absolute_difference_as_percent_of_the_mean_size": 5.9, "mean_absolute_difference_in_changes_between_members_as_percent_of_their_mean_size": 2.8}, "RPBE against r²SCAN+rVV10": {"on_each_member's_sign": {"agree": 2, "disagree": 0}, "on_each_pair's_order": {"agree": 1, "disagree": 0}, "mean_difference": 0.11, "mean_absolute_difference_as_percent_of_the_mean_size": 20.2, "mean_absolute_difference_in_changes_between_members_as_percent_of_their_mean_size": 66.7}}}, {"quantity": "the saddle's energy from the gas, in eV", "methods_and_checks": [{"for": ["HF"], "about": "Plane-wave PAW DFT on slabs in VASP 6.6.1, with no zero-point terms. A learned potential proposed the structures, r²SCAN+rVV10 converged them, and any other method is a single point on those. Where 17 saddles from the same search were set against experiments, mostly for small molecules on silicon and metals, r²SCAN+rVV10's energy from the gas was off by 0.38 eV on average (70% of their mean size), and too low in 16. Against seven measured activation energies of eliminations from silanes, halodisilanes and germanes in the gas, r²SCAN+rVV10 with zero-point terms was off by 0.18 eV on average (8%), and missed our mark on the changes between like reactions (0.28 eV off, or about 100% of their mean size). On those molecules ωB97M-V (7%) and CCSD(T) (5%) met our marks. The highest step of one atom's removal didn't predict the measured activation energies of eight whole etches of Si and SiO₂, and missed our mark. Three of those, all by halogens or their atoms, had a stage for which no path to a stable product was found, and the other five were off by 0.8 eV on average (about 80%). These checks, and any counts of repeated searches, are from calculations in our DFT code, another code. The quickest 26 of 28 steps that were searched afresh in both codes had the same sort of outcome, though in one a search found only a part of the path. Their r²SCAN+rVV10 barriers and other energies differed by a mean 0.018 eV (under 2%), and by at most 0.05 eV but for two reaction energies (0.13 and 0.28 eV), whose searches probably found different products. The other 2 weren't compared. RPBE has no dispersion term, so can put a state that dispersion binds, as it does a large adsorbed molecule, far too high. The methods' agreement is therefore also counted without it."}, {"for": ["H₂O"], "about": "Plane-wave PAW DFT on slabs in VASP 6.6.1, with no zero-point terms. A learned potential proposed the structures, r²SCAN+rVV10 converged them, and any other method is a single point on those. Where 17 saddles from the same search were set against experiments, mostly for small molecules on silicon and metals, r²SCAN+rVV10's energy from the gas was off by 0.38 eV on average (70% of their mean size), and too low in 16. Against seven measured activation energies of eliminations from silanes, halodisilanes and germanes in the gas, r²SCAN+rVV10 with zero-point terms was off by 0.18 eV on average (8%), and missed our mark on the changes between like reactions (0.28 eV off, or about 100% of their mean size). On those molecules ωB97M-V (7%) and CCSD(T) (5%) met our marks. The highest step of one atom's removal didn't predict the measured activation energies of eight whole etches of Si and SiO₂, and missed our mark. Three of those, all by halogens or their atoms, had a stage for which no path to a stable product was found, and the other five were off by 0.8 eV on average (about 80%). These checks, and any counts of repeated searches, are from calculations in our DFT code, another code. The quickest 26 of 28 steps that were searched afresh in both codes had the same sort of outcome, though in one a search found only a part of the path. Their r²SCAN+rVV10 barriers and other energies differed by a mean 0.018 eV (under 2%), and by at most 0.05 eV but for two reaction energies (0.13 and 0.28 eV), whose searches probably found different products. The other 2 weren't compared. RPBE has no dispersion term, so can put a state that dispersion binds, as it does a large adsorbed molecule, far too high. The methods' agreement is therefore also counted without it. A value “on a cluster” is a hybrid's on the slab, corrected to the named method on a cluster that is cut from it, and so isn't independent of that hybrid's."}], "members": [{"member": "HF", "note": "Its own record lists a doubt.", "r²SCAN+rVV10": 0.09, "HSE06-D3(BJ)": 0.41, "rev-vdW-DF2": 0.09, "RPBE": 0.75}, {"member": "H₂O", "note": "Its own record lists a doubt.", "r²SCAN+rVV10": -0.49, "HSE06-D3(BJ)": -0.27, "rev-vdW-DF2": -0.44, "RPBE": 0.51, "ωB97M-V on a cluster": -0.24}], "agreement": {"margin": 0.03, "all methods but RPBE and ωB97M-V on a cluster": {"on_each_member's_sign": {"agree": 2, "disagree": 0}, "on_each_pair's_order": {"agree": 1, "disagree": 0}}, "all methods": {"on_each_member's_sign": {"agree": 1, "disagree": 1}, "on_each_pair's_order": {"agree": 1, "disagree": 0}}, "HSE06-D3(BJ) against r²SCAN+rVV10": {"on_each_member's_sign": {"agree": 2, "disagree": 0}, "on_each_pair's_order": {"agree": 1, "disagree": 0}, "mean_difference": 0.27, "mean_absolute_difference_as_percent_of_the_mean_size": 93.1, "mean_absolute_difference_in_changes_between_members_as_percent_of_their_mean_size": 17.2}, "rev-vdW-DF2 against r²SCAN+rVV10": {"on_each_member's_sign": {"agree": 2, "disagree": 0}, "on_each_pair's_order": {"agree": 1, "disagree": 0}, "mean_difference": 0.025, "mean_absolute_difference_as_percent_of_the_mean_size": 8.6, "mean_absolute_difference_in_changes_between_members_as_percent_of_their_mean_size": 8.6}, "RPBE against r²SCAN+rVV10": {"on_each_member's_sign": {"agree": 1, "disagree": 1}, "on_each_pair's_order": {"agree": 1, "disagree": 0}, "mean_difference": 0.83, "mean_absolute_difference_as_percent_of_the_mean_size": 286.2, "mean_absolute_difference_in_changes_between_members_as_percent_of_their_mean_size": 58.6}}}, {"quantity": "the adsorption energy, in eV", "methods_and_checks": [{"for": ["HF"], "about": "Plane-wave PAW DFT on slabs in VASP 6.6.1, with no zero-point terms. A learned potential proposed the structures, r²SCAN+rVV10 converged them, and any other method is a single point on those. Where 17 saddles from the same search were set against experiments, mostly for small molecules on silicon and metals, r²SCAN+rVV10's energy from the gas was off by 0.38 eV on average (70% of their mean size), and too low in 16. Against seven measured activation energies of eliminations from silanes, halodisilanes and germanes in the gas, r²SCAN+rVV10 with zero-point terms was off by 0.18 eV on average (8%), and missed our mark on the changes between like reactions (0.28 eV off, or about 100% of their mean size). On those molecules ωB97M-V (7%) and CCSD(T) (5%) met our marks. The highest step of one atom's removal didn't predict the measured activation energies of eight whole etches of Si and SiO₂, and missed our mark. Three of those, all by halogens or their atoms, had a stage for which no path to a stable product was found, and the other five were off by 0.8 eV on average (about 80%). These checks, and any counts of repeated searches, are from calculations in our DFT code, another code. The quickest 26 of 28 steps that were searched afresh in both codes had the same sort of outcome, though in one a search found only a part of the path. Their r²SCAN+rVV10 barriers and other energies differed by a mean 0.018 eV (under 2%), and by at most 0.05 eV but for two reaction energies (0.13 and 0.28 eV), whose searches probably found different products. The other 2 weren't compared. RPBE has no dispersion term, so can put a state that dispersion binds, as it does a large adsorbed molecule, far too high. The methods' agreement is therefore also counted without it."}, {"for": ["H₂O"], "about": "Plane-wave PAW DFT on slabs in VASP 6.6.1, with no zero-point terms. A learned potential proposed the structures, r²SCAN+rVV10 converged them, and any other method is a single point on those. Where 17 saddles from the same search were set against experiments, mostly for small molecules on silicon and metals, r²SCAN+rVV10's energy from the gas was off by 0.38 eV on average (70% of their mean size), and too low in 16. Against seven measured activation energies of eliminations from silanes, halodisilanes and germanes in the gas, r²SCAN+rVV10 with zero-point terms was off by 0.18 eV on average (8%), and missed our mark on the changes between like reactions (0.28 eV off, or about 100% of their mean size). On those molecules ωB97M-V (7%) and CCSD(T) (5%) met our marks. The highest step of one atom's removal didn't predict the measured activation energies of eight whole etches of Si and SiO₂, and missed our mark. Three of those, all by halogens or their atoms, had a stage for which no path to a stable product was found, and the other five were off by 0.8 eV on average (about 80%). These checks, and any counts of repeated searches, are from calculations in our DFT code, another code. The quickest 26 of 28 steps that were searched afresh in both codes had the same sort of outcome, though in one a search found only a part of the path. Their r²SCAN+rVV10 barriers and other energies differed by a mean 0.018 eV (under 2%), and by at most 0.05 eV but for two reaction energies (0.13 and 0.28 eV), whose searches probably found different products. The other 2 weren't compared. RPBE has no dispersion term, so can put a state that dispersion binds, as it does a large adsorbed molecule, far too high. The methods' agreement is therefore also counted without it. A value “on a cluster” is a hybrid's on the slab, corrected to the named method on a cluster that is cut from it, and so isn't independent of that hybrid's."}], "members": [{"member": "HF", "note": "Its own record lists a doubt.", "r²SCAN+rVV10": -1.46, "HSE06-D3(BJ)": -1.33, "rev-vdW-DF2": -1.38, "RPBE": -0.67}, {"member": "H₂O", "note": "Its own record lists a doubt.", "r²SCAN+rVV10": -1.32, "HSE06-D3(BJ)": -1.18, "rev-vdW-DF2": -1.21, "RPBE": -0.57, "ωB97M-V on a cluster": -1.13}], "agreement": {"margin": 0.03, "all methods but RPBE and ωB97M-V on a cluster": {"on_each_member's_sign": {"agree": 2, "disagree": 0}, "on_each_pair's_order": {"agree": 1, "disagree": 0}}, "all methods": {"on_each_member's_sign": {"agree": 2, "disagree": 0}, "on_each_pair's_order": {"agree": 1, "disagree": 0}}, "HSE06-D3(BJ) against r²SCAN+rVV10": {"on_each_member's_sign": {"agree": 2, "disagree": 0}, "on_each_pair's_order": {"agree": 1, "disagree": 0}, "mean_difference": 0.135, "mean_absolute_difference_as_percent_of_the_mean_size": 9.7, "mean_absolute_difference_in_changes_between_members_as_percent_of_their_mean_size": 7.1}, "rev-vdW-DF2 against r²SCAN+rVV10": {"on_each_member's_sign": {"agree": 2, "disagree": 0}, "on_each_pair's_order": {"agree": 1, "disagree": 0}, "mean_difference": 0.095, "mean_absolute_difference_as_percent_of_the_mean_size": 6.8, "mean_absolute_difference_in_changes_between_members_as_percent_of_their_mean_size": 21.4}, "RPBE against r²SCAN+rVV10": {"on_each_member's_sign": {"agree": 2, "disagree": 0}, "on_each_pair's_order": {"agree": 1, "disagree": 0}, "mean_difference": 0.77, "mean_absolute_difference_as_percent_of_the_mean_size": 55.4, "mean_absolute_difference_in_changes_between_members_as_percent_of_their_mean_size": 28.6}}}, {"quantity": "the reaction energy, in eV", "methods_and_checks": [{"for": ["HF"], "about": "Plane-wave PAW DFT on slabs in VASP 6.6.1, with no zero-point terms. A learned potential proposed the structures, r²SCAN+rVV10 converged them, and any other method is a single point on those. Where 17 saddles from the same search were set against experiments, mostly for small molecules on silicon and metals, r²SCAN+rVV10's energy from the gas was off by 0.38 eV on average (70% of their mean size), and too low in 16. Against seven measured activation energies of eliminations from silanes, halodisilanes and germanes in the gas, r²SCAN+rVV10 with zero-point terms was off by 0.18 eV on average (8%), and missed our mark on the changes between like reactions (0.28 eV off, or about 100% of their mean size). On those molecules ωB97M-V (7%) and CCSD(T) (5%) met our marks. The highest step of one atom's removal didn't predict the measured activation energies of eight whole etches of Si and SiO₂, and missed our mark. Three of those, all by halogens or their atoms, had a stage for which no path to a stable product was found, and the other five were off by 0.8 eV on average (about 80%). These checks, and any counts of repeated searches, are from calculations in our DFT code, another code. The quickest 26 of 28 steps that were searched afresh in both codes had the same sort of outcome, though in one a search found only a part of the path. Their r²SCAN+rVV10 barriers and other energies differed by a mean 0.018 eV (under 2%), and by at most 0.05 eV but for two reaction energies (0.13 and 0.28 eV), whose searches probably found different products. The other 2 weren't compared. RPBE has no dispersion term, so can put a state that dispersion binds, as it does a large adsorbed molecule, far too high. The methods' agreement is therefore also counted without it. A relay comes back unchanged, so it can't change this energy. Any differences here only show which forms of the surface and the product each case's search found."}, {"for": ["H₂O"], "about": "Plane-wave PAW DFT on slabs in VASP 6.6.1, with no zero-point terms. A learned potential proposed the structures, r²SCAN+rVV10 converged them, and any other method is a single point on those. Where 17 saddles from the same search were set against experiments, mostly for small molecules on silicon and metals, r²SCAN+rVV10's energy from the gas was off by 0.38 eV on average (70% of their mean size), and too low in 16. Against seven measured activation energies of eliminations from silanes, halodisilanes and germanes in the gas, r²SCAN+rVV10 with zero-point terms was off by 0.18 eV on average (8%), and missed our mark on the changes between like reactions (0.28 eV off, or about 100% of their mean size). On those molecules ωB97M-V (7%) and CCSD(T) (5%) met our marks. The highest step of one atom's removal didn't predict the measured activation energies of eight whole etches of Si and SiO₂, and missed our mark. Three of those, all by halogens or their atoms, had a stage for which no path to a stable product was found, and the other five were off by 0.8 eV on average (about 80%). These checks, and any counts of repeated searches, are from calculations in our DFT code, another code. The quickest 26 of 28 steps that were searched afresh in both codes had the same sort of outcome, though in one a search found only a part of the path. Their r²SCAN+rVV10 barriers and other energies differed by a mean 0.018 eV (under 2%), and by at most 0.05 eV but for two reaction energies (0.13 and 0.28 eV), whose searches probably found different products. The other 2 weren't compared. RPBE has no dispersion term, so can put a state that dispersion binds, as it does a large adsorbed molecule, far too high. The methods' agreement is therefore also counted without it. A value “on a cluster” is a hybrid's on the slab, corrected to the named method on a cluster that is cut from it, and so isn't independent of that hybrid's. A relay comes back unchanged, so it can't change this energy. Any differences here only show which forms of the surface and the product each case's search found."}], "members": [{"member": "HF", "note": "Its own record lists a doubt. It's to the lowest product found. The path's own is -1.51 eV in r²SCAN+rVV10.", "r²SCAN+rVV10": -1.56, "HSE06-D3(BJ)": -1.37, "rev-vdW-DF2": -1.39, "RPBE": -0.92}, {"member": "H₂O", "note": "Its own record lists a doubt.", "r²SCAN+rVV10": -1.56, "HSE06-D3(BJ)": -1.37, "rev-vdW-DF2": -1.39, "RPBE": -0.91, "ωB97M-V on a cluster": -1.57}], "agreement": {"margin": 0.03, "all methods but RPBE and ωB97M-V on a cluster": {"on_each_member's_sign": {"agree": 2, "disagree": 0}, "on_each_pair's_order": {"agree": 0, "disagree": 0, "too_close_to_tell": 1}}, "all methods": {"on_each_member's_sign": {"agree": 2, "disagree": 0}, "on_each_pair's_order": {"agree": 0, "disagree": 0, "too_close_to_tell": 1}}, "HSE06-D3(BJ) against r²SCAN+rVV10": {"on_each_member's_sign": {"agree": 2, "disagree": 0}, "on_each_pair's_order": {"agree": 0, "disagree": 0, "too_close_to_tell": 1}, "mean_difference": 0.19, "mean_absolute_difference_as_percent_of_the_mean_size": 12.2, "mean_absolute_difference_in_changes_between_members_as_percent_of_their_mean_size": null}, "rev-vdW-DF2 against r²SCAN+rVV10": {"on_each_member's_sign": {"agree": 2, "disagree": 0}, "on_each_pair's_order": {"agree": 0, "disagree": 0, "too_close_to_tell": 1}, "mean_difference": 0.17, "mean_absolute_difference_as_percent_of_the_mean_size": 10.9, "mean_absolute_difference_in_changes_between_members_as_percent_of_their_mean_size": null}, "RPBE against r²SCAN+rVV10": {"on_each_member's_sign": {"agree": 2, "disagree": 0}, "on_each_pair's_order": {"agree": 0, "disagree": 0, "too_close_to_tell": 1}, "mean_difference": 0.645, "mean_absolute_difference_as_percent_of_the_mean_size": 41.3, "mean_absolute_difference_in_changes_between_members_as_percent_of_their_mean_size": null}}}]}